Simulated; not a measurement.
{"formula": "ScCo2CP", "space_group": "Cmcm", "property": "relaxed structure and formation energy", "method": {"name": "r²SCAN", "program": "dft", "known_error": "On magnetic metals in our tests, it missed measured formation enthalpies by 0.08 eV per atom and volumes by 2% on average. Its competing phases and elements may have used any of our builds. Put on one zero, their energies agreed within 0.13 meV per atom in nine of ten, but about one magnetic run in fifty ended in another state."}, "notes": ["A learned potential took the relaxation's first steps, and DFT finished it. No distortion of lower symmetry was looked for, except any that an order of spins or orbitals brings, so the crystal may be unstable against one.", "The hull is built from a list of measured and predicted phases of these elements, in the same method. Most of those were relaxed by a learned potential and then loosely by DFT, which in a few left the potential's cell as it was.", "In our tests the cohesive energies of 22 transition metals missed by 0.4 eV per atom on average, and a compound carries its elements' errors in proportion.", "The states at the Fermi level are averaged over about 0.1 eV.", "Our list of phases has no other structure of this formula, so none was compared.", "r²SCAN puts the magnetic metals Cr, Fe and Co too low in energy beside many of their compounds, so one that has been made can seem unstable, most of all where that element is among its competing phases. In our tests, the formation energies of CoSb, Co₂P, Zr₂Co, HfCo₂, FeGe, FeSi and Cr₃Si lay about 0.1 to 0.2 eV per atom above measured ones, but those of Pt's alloys with Cr or Fe (CrPt₃, FePt, FePt₃ and Fe₃Pt) lay about as far below."], "caution": "Some of these results are doubtful; see the notes after them.", "structure": {"cell": {"a": 3.461, "b": 10.409, "c": 6.409}, "sites": [["Sc", "4c", 0, 0.4643, 0.25], ["Co", "8f", 0, 0.1651, 0.053], ["C", "4a", 0, 0, 0], ["P", "4c", 0, 0.7339, 0.25]], "relaxed_in": "r²SCAN", "before_relaxation": {"source": "a calculated one, made by putting other elements into a structure from the Materials Project or the Crystallography Open Database and relaxing it with the learned potential PET-OMat", "space_group": "Cmcm", "cell": {"a": 3.473, "b": 10.464, "c": 6.458}, "sites": [["Sc", "4c", 0, 0.4646, 0.25], ["Co", "8f", 0, 0.1656, 0.0527], ["C", "4a", 0, 0, 0], ["P", "4c", 0, 0.7345, 0.25]]}}, "values": {"formation_energy_eV_per_atom": -0.639, "energy_above_hull_meV_per_atom": 50, "cohesive_energy_eV_per_atom": 5.54, "band_gap_eV": 0.0, "states_at_fermi_level_per_eV_per_atom": 0.68, "unenhanced_sommerfeld_coefficient_mJ_per_K2_per_mol_of_atoms": 1.61, "density_g_per_cm3": 5.92, "volume_Å3_per_atom": 11.54, "magnetic_order": "ferromagnetic", "kind_of_order_is_decided_in_this_method": false, "net_moment_μB_per_formula_unit": 0.51, "dimensions_of_bonding": 3, "is_polar": false, "nearest_neighbours_Å": {"Co–C": 1.75, "Co–P": 2.21, "Sc–C": 2.39}, "neighbours": {"Sc": "4 C at 2.39 Å, 3 P (1 at 2.81 and 2 at 2.96 Å), 8 Co (4 at 2.93 and 4 at 2.99 Å) and 4 Sc (2 at 3.29 and 2 at 3.46 Å) [2 more Co at 3.36 Å]", "Co": "1 C at 1.75 Å, 3 P (1 at 2.21 and 2 at 2.26 Å), 3 Co (1 at 2.53 and 2 at 2.56 Å) and 4 Sc (2 at 2.93 and 2 at 2.99 Å) [CoCP₃ tetrahedron, angles 100 to 115°]", "C": "2 Co at 1.75 Å (180° apart) and 4 Sc at 2.39 Å", "P": "6 Co (2 at 2.21 and 4 at 2.26 Å) and 3 Sc (1 at 2.81 and 2 at 2.96 Å)"}, "lowest_mixture_of_other_formulas": [{"formula": "ScCoP", "space_group": "Pnma", "share_of_atoms": 0.6, "formation_energy_eV_per_atom": -1.15, "structure_is_from": "the Materials Project"}, {"formula": "C", "share_of_atoms": 0.2}, {"formula": "Co", "share_of_atoms": 0.2}], "energy_above_that_mixture_meV_per_atom": 50}, "notes_on_the_results": {"notes": ["Through its 4 C and 3 P, Sc shares faces with 2 Sc, edges with 2 Sc and 10 Co, and corners with 8 Sc and 6 Co. Through its 1 C and 3 P, Co shares edges with 5 Sc and 3 Co, and corners with 3 Sc and 10 Co (Co–P/C–Co 100 to 180°).", "The formation energy is relative to hcp Sc (ferromagnetic in r²SCAN, unlike the real metal; the moments lower that metal by about 40 meV per Sc atom), ferromagnetic fcc Co (lower in r²SCAN than its usual form), graphite and black P (measured enthalpies usually start from red P or else from white P, which lies higher).", "The magnetic order is undecided, since the lowest states are too close to rank with confidence. DFT often gives a metal weak moments that the real one lacks, so this one's may not be real."]}, "run_times": {"relaxation_and_ground_state": ["The learned potential PET-OMat, first guess at the structure, which DFT may not use (10 atoms): 10 s on 4 vCPUs (AMD EPYC).", "r²SCAN single point, 7 runs (10 atoms): from 9 s (300 k-points, light settings) to 28 s (300 k-points, spin-polarised, light settings) on 4 vCPUs (AMD EPYC), summing to 2.3 min.", "r²SCAN single point, 11 runs (spin-polarised): from 10 s (10 atoms, 300 k-points, light settings) to 25 s (20 atoms, 144 k-points, light settings) on 16 vCPUs (AMD EPYC), summing to 3.1 min.", "r²SCAN relaxation, 3 runs (10 atoms): from 18 s (324 k-points, spin-polarised, 5 steps) to 22 s (750 k-points, spin-polarised, 4 steps) on 16 vCPUs (AMD EPYC), summing to 59 s.", "r²SCAN single point with band energies (10 atoms, 750 k-points, bands at 318 k-points, spin-polarised): 19 s on 16 vCPUs (AMD EPYC).", "Together these used 81 vCPU-minutes."]}}